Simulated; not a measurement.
{"formula": "PaGeSe3", "space_group": "Pmc2_1", "property": "band gap", "method": {"name": "HSE06, without phonons or spin–orbit coupling", "program": "dft", "known_error": "We have no test on such magnets, and in our tests on four magnetic dioxides of actinides HSE06 missed the measured gap by 0.3 eV on average."}, "notes": ["Whether the gap is direct is judged in the zone of the magnetic cell, which is twice as large as the crystal's primitive cell and folds its bands.", "HSE06 with spin–orbit coupling isn't set up here for magnets.", "Spin–orbit coupling, which is left out, splits a partly filled f shell, and may change this gap markedly.", "The remaining notes are on the crystal's structure and ground state.", "Few compounds of Pa have been made, so a missing competing phase is likelier than usual.", "A partly filled 5f shell has several states in r²SCAN, and a calculation can end in one that is up to 0.1 eV per atom above the lowest, with another gap and another ranking of the magnetic orders.", "r²SCAN puts the filled 5f levels of protactinium too high and the empty ones too low, so the real gap may be much wider than r²SCAN's.", "The ground state's band edges weren't searched for again with spin–orbit coupling, so its gap with that may be too wide. The ground state's two gaps alone don't show whether spin–orbit coupling has inverted the bands.", "r²SCAN+rVV10 can choose the wrong magnetic order, or give one to a crystal that really has none."], "caution": "Some of these results are doubtful; see the notes after them.", "structure": {"cell": {"a": 3.738, "b": 11.161, "c": 6.851}, "sites": [["Pa", "2a", 0, 0.1216, 0], ["Ge", "2b", 0.5, 0.3746, 0.2644], ["Se", "2a", 0, 0.2368, 0.3774], ["Se", "2b", 0.5, 0.0274, 0.7077], ["Se", "2b", 0.5, 0.3098, 0.9149]], "relaxed_in": "r²SCAN+rVV10", "starting_structure": "a calculated one from the Alexandria database"}, "values": {"band_gap_eV": 0.56, "gap_type": "indirect", "least_direct_gap_eV": 0.59, "band_gap_with_spin_orbit_eV": null, "sizes_of_the_largest_moments_within_atomic_spheres_μB": {"Pa": 0.81}}, "ground_state": {"method": "r²SCAN+rVV10", "program": "dft", "energy_above_hull_meV_per_atom": 90, "band_gap_eV": 0.4, "band_gap_with_spin_orbit_eV": 0.33, "magnetic_order": "antiferromagnetic"}, "notes_on_the_results": {"notes": ["HSE06's state is the lower of two that were found with the d or f orbitals filled differently, by 1 meV per atom.", "The remaining notes are on the crystal's structure and ground state.", "The ground state's moments on protactinium are the spins alone, without the orbital moments that spin–orbit coupling brings. The real moments on protactinium, and their order, may be quite different, or they may vanish."]}, "run_times": {"this_property": ["HSE06 single point with band energies, 2 runs (20 atoms, 18 k-points, bands at 7 k-points, spin-polarised): 7.7 to 24 min each on 32 vCPUs (Intel Xeon).", "PBEsol+U single point, 2 runs (20 atoms, 8 k-points, spin-polarised): 83 s to 7.3 min each on 4 vCPUs (Intel Xeon).", "PBEsol+U search for the lowest filling of the orbitals (20 atoms, 8 k-points, spin-polarised, light settings): 7.2 min on 16 vCPUs (Intel Xeon).", "Together these used 19 vCPU-hours."]}}